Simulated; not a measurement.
{"formula": "SrB2S4", "space_group": "P2_1/c", "property": "quasiparticle band gap", "method": {"name": "G₀W₀ from r²SCAN, without phonons or spin–orbit coupling, but for the values that name the coupling", "program": "dft", "known_error": "In our tests on 44 semiconductors without heavy atoms, none an oxide, G₀W₀ from r²SCAN missed the measured band gap by 0.15 eV on average, and was more often too wide."}, "notes": ["For the gap with spin–orbit coupling, each band edge is moved as the coupling moves it in r²SCAN.", "Excitons absorb light below this gap: by some tens of meV in a covalent semiconductor, by up to several tenths of an eV in an oxide, and by 1 to 4 eV where molecular ions or separate groups, such as NO₂⁻ or VO₄³⁻, hold them.", "The DFT code gives the quasiparticle levels, and our own scripts extrapolate them in plane waves and k-points and interpolate them onto a denser mesh of k-points."], "values": {"band_gap_eV": 4.5, "gap_type": "direct", "valence_top_at": "Γ", "conduction_bottom_at": "Γ", "least_direct_gap_eV": 4.5, "numerical_error_eV": 0.06, "quasiparticle_weight_at_valence_top": 0.79, "quasiparticle_weight_at_conduction_bottom": 0.81, "gap_between_the_same_states_in_r²SCAN_eV": 3.12, "gap_between_the_same_states_with_bare_exchange_eV": 10.1, "band_gap_with_spin_orbit_eV": 4.5, "least_direct_gap_with_spin_orbit_eV": 4.5}, "structure": {"cell": {"a": 6.512, "b": 14.204, "c": 6.12, "beta": 109.98}, "sites": [["Sr", "4e", 0.1889, 0.1032, 0.3043], ["B", "4e", 0.2709, 0.7278, 0.8202], ["B", "4e", 0.4657, 0.5839, 0.5689], ["S", "4e", 0.0857, 0.7389, 0.0062], ["S", "4e", 0.2673, 0.0075, 0.8563], ["S", "4e", 0.3708, 0.5998, 0.8301], ["S", "4e", 0.4724, 0.1957, 0.0609]], "relaxed_in": "r²SCAN", "starting_structure": "a measured one from the Crystallography Open Database"}, "ground_state": {"method": "r²SCAN", "program": "dft", "energy_above_hull_meV_per_atom": 0, "band_gap_eV": 3.12, "magnetic_order": "none"}, "notes_on_the_results": {"notes": ["On 12 k-points, with the screening and the empty bands cut off at 100 eV, G₀W₀'s gap is an unconverged 4.32 eV. Extrapolating the mesh, from 6 and 12 points, changes that by 0.00 eV. Extrapolating the basis, by runs with harder PAW files and cutoffs of up to 260 eV on a coarser mesh, and by a remainder that is fitted to higher cutoffs in small cells, changes it by +0.18 eV. The numerical error is about ±0.06 eV, mostly from the basis.", "Spin–orbit coupling changes r²SCAN's gap by under 0.02 eV."]}, "run_times": {"this_property": ["G₀W₀@r²SCAN quasiparticle energies with their ground state, 3 runs (28 atoms): from 25 s (6 k-points, 1,288 bands, 100 eV screening cutoff) to 52 s (12 k-points, 1,288 bands, 100 eV screening cutoff) on 16 vCPUs (AMD EPYC), summing to 2.1 min.", "G₀W₀@r²SCAN quasiparticle energies with their ground state, 2 runs (28 atoms, 3 k-points): 36 s (1,288 bands, 100 eV screening cutoff) and 62 s (1,380 bands, 105 eV screening cutoff) on 4 vCPUs (AMD EPYC).", "G₀W₀@r²SCAN quasiparticle energies with their ground state (28 atoms, 3 k-points, 5,144 bands, 260 eV screening cutoff): 1.8 min on 60 vCPUs (Intel Xeon).", "r²SCAN single point with band energies (28 atoms, 20 k-points, bands at 8 k-points): 9 s on 16 vCPUs (AMD EPYC).", "r²SCAN+SOC single point with band energies (28 atoms, 20 k-points, with a search for the band edges over many further k-points): 28 s on 16 vCPUs (AMD EPYC).", "Together these used 2.6 vCPU-hours."]}}